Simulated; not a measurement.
{"formula": "C4H12FNO4Os", "space_group": "Aem2", "property": "electric field gradients and quadrupole couplings", "method": {"name": "r²SCAN+rVV10", "program": "dft", "known_error": "These runs use's own PAW data, which differ from the ground state's."}, "notes": ["The gradients are for atoms at rest. Vzz is the tensor's principal value of largest size. A coupling is the size of eQVzz/h, for the isotope's tabulated quadrupole moment Q (Stone, IAEA, INDC(NDS)-0833, 2021). A site's number counts its element's sites in the structure's order.", "Spin–orbit coupling is left out, which can move the gradients at and beside Os. In our tests it moved some heavy elements' by next to nothing, and Bi's in Bi₂Se₃ by over half.", "We haven't compared a gradient at Os with measurement, so the known error doesn't cover it.", "Our tests had no ²H, and no ¹⁴N in a molecule. Where water or a CH₃, NH₃ or NH₄ group turns, a measured coupling is an average, and can be far smaller.", "The remaining notes are on the crystal's structure and ground state.", "In a crystal of molecules, the gap in r²SCAN+rVV10 was typically 35 to 45% narrower than by G₀W₀ in our tests."], "caution": "The crystal's structure or ground state is in some doubt; see the notes after the results.", "values": {"sites": {"N": {"Vzz_1e21_V_per_m2": 0.162, "asymmetry": 0.33, "isotope": "14N", "quadrupole_coupling_size_MHz": 0.08, "highest_NQR_line_MHz": 0.067}, "H1": {"Vzz_1e21_V_per_m2": 2.46, "asymmetry": 0.08, "isotope": "2H", "quadrupole_coupling_size_MHz": 0.17, "highest_NQR_line_MHz": 0.131}, "H2": {"Vzz_1e21_V_per_m2": 2.52, "asymmetry": 0.07, "isotope": "2H", "quadrupole_coupling_size_MHz": 0.174, "highest_NQR_line_MHz": 0.134}, "H3": {"Vzz_1e21_V_per_m2": 2.57, "asymmetry": 0.09, "isotope": "2H", "quadrupole_coupling_size_MHz": 0.178, "highest_NQR_line_MHz": 0.137}, "H4": {"Vzz_1e21_V_per_m2": 2.58, "asymmetry": 0.08, "isotope": "2H", "quadrupole_coupling_size_MHz": 0.178, "highest_NQR_line_MHz": 0.137}, "H5": {"Vzz_1e21_V_per_m2": 2.61, "asymmetry": 0.08, "isotope": "2H", "quadrupole_coupling_size_MHz": 0.18, "highest_NQR_line_MHz": 0.139}, "H6": {"Vzz_1e21_V_per_m2": 2.57, "asymmetry": 0.09, "isotope": "2H", "quadrupole_coupling_size_MHz": 0.178, "highest_NQR_line_MHz": 0.137}, "Os": {"Vzz_1e21_V_per_m2": 7.88, "asymmetry": 0.45, "Vzz_axis": "towards a neighbouring O", "isotope": "189Os", "quadrupole_coupling_size_MHz": 164, "highest_NQR_line_MHz": 84.7}, "C1": {"Vzz_1e21_V_per_m2": 4.18, "asymmetry": 0.13}, "C2": {"Vzz_1e21_V_per_m2": 4.2, "asymmetry": 0.03}, "O1": {"Vzz_1e21_V_per_m2": 1.1, "asymmetry": 0.15, "isotope": "17O", "quadrupole_coupling_size_MHz": 0.681, "highest_NQR_line_MHz": 0.203}, "O2": {"Vzz_1e21_V_per_m2": 5.31, "asymmetry": 0.14, "isotope": "17O", "quadrupole_coupling_size_MHz": 3.29, "highest_NQR_line_MHz": 0.983}, "O3": {"Vzz_1e21_V_per_m2": 5.21, "asymmetry": 0.09, "isotope": "17O", "quadrupole_coupling_size_MHz": 3.23, "highest_NQR_line_MHz": 0.966}, "F": {"Vzz_1e21_V_per_m2": 11.0, "asymmetry": 0.01}}}, "structure": {"cell": {"a": 6.887, "b": 11.395, "c": 10.643}, "sites": [["N", "4a", 0, 0, -0.0072], ["H", "8d", -0.0756, 0.1256, 0.3566], ["H", "8d", -0.0129, 0.1318, 0.6327], ["H", "8d", 0.258, 0.0971, 0.9727], ["H", "8d", 0.2133, -0.0083, 0.8513], ["H", "8d", 0.2066, 0.0472, 0.6291], ["H", "8d", 0.1627, 0.1546, 0.5107], ["Os", "4c", 0.4491, 0.25, 0.2612], ["C", "8d", 0.1484, 0.0582, 0.9117], ["C", "8d", 0.096, 0.0905, 0.5729], ["O", "4c", 0.3064, 0.25, 0.7301], ["O", "4c", 0.4568, 0.25, 0.4226], ["O", "8d", 0.3846, 0.1209, 0.1893], ["F", "4c", 0.1499, 0.25, 0.3003]], "relaxed_in": "r²SCAN+rVV10", "starting_structure": "a measured one from the Crystallography Open Database"}, "ground_state": {"method": "r²SCAN+rVV10", "program": "dft", "energy_above_hull_meV_per_atom": 310, "magnetic_order": "none"}, "notes_on_the_results": {"notes": ["By Löwdin's projections in the DFT code, Os's d orbitals hold 5.37 electrons, and dxy + dx²−y² − (dxz + dyz)/2 − dz² is +0.05, with z along the axis of Vzz. These counts move charge from anions to cations, so they compare only between sites with like neighbours, and to about 0.03 electron. A positive imbalance makes Vzz more positive, but uneven p orbitals, which aren't counted, often outweigh it.", "The remaining notes are on the crystal's structure and ground state.", "The crystal's relaxation moved far from the starting structure."]}, "run_times": {"this_property": ["r²SCAN+rVV10 single point with electric field gradients (46 atoms, 96 k-points): 79 s on 4 vCPUs (Intel Xeon).", "r²SCAN+rVV10 single point (46 atoms, 96 k-points): 41 s on 16 vCPUs (Intel Xeon).", "Together these used 16 vCPU-minutes."]}}